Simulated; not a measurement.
{"formula": "Sr3Ga3Si", "space_group": "C2/m", "property": "orbital make-up of the electronic states", "method": {"name": "r²SCAN, with Löwdin's projections of the states", "program": "our DFT code", "known_error": "In our tests on 61 crystals, our DFT code and VASP agreed within 0.05 eV on a centre and 1 point on a share nine times in ten, but another choice of orbitals often changes a share by 10 to 60% of itself, and typically moves a centre by 0.1 eV, or by 0.3 for an early metal's d and 0.7 for a metal's p."}, "notes": ["Our DFT code projects the states on free atoms' orbitals, made orthogonal by Löwdin's method, and our own script averages over energy, so counts and shares are approximate.", "A shell's centre is the mean energy of the middle 80% of its filled states, over all its element's atoms, and its marks are the means around their 10% and 90% points. Its count includes its share of the bonds, so a formally empty shell has one too.", "Energies are from the Fermi level, and states are counted down to −17 eV. A shell may have gaps between its marks, so its centre is a mean and needn't be a level. Weight in a distant band can pull a mark far out, and the centre too.", "Densities of states are of both spins, and are converged to about 5%, except beside narrow peaks and in dips. Those at the Fermi level are averaged over about 0.1 eV, so beside a steep edge they take in its tail.", "The rest of the states lies in shells that aren't named, such as most elements' outer s, or in no orbital, as between the atoms. Most metals' empty p shells aren't projected on, so their neighbours' counts and shares take in part of that weight.", "The empty d shell of Sr is projected on for the shares, and not for the counts.", "The d shell of Sr is wide enough to take in part of the neighbours' states, so its weight at the Fermi level can be too high."], "structure": {"cell": {"a": 12.151, "b": 4.339, "c": 15.331, "beta": 109.35}, "sites": [["Sr", "4i", 0.0159, 0, 0.3899], ["Sr", "4i", 0.1103, 0, 0.9225], ["Sr", "4i", 0.2401, 0, 0.2345], ["Ga", "4i", 0.3239, 0, 0.4592], ["Ga", "4i", 0.4014, 0, 0.9215], ["Ga", "4i", 0.4685, 0, 0.7661], ["Si", "4i", 0.2846, 0, 0.6164]], "relaxed_in": "r²SCAN", "starting_structure": "a calculated one from the Alexandria database"}, "values": {"filled_shells": {"Ga 4s": {"electrons_per_atom": 1.4, "centre_eV": -5.87, "lower_mark_eV": -8.4, "upper_mark_eV": -2.3}, "Ga 4p": {"electrons_per_atom": 2.6, "centre_eV": -1.94, "lower_mark_eV": -6.0, "upper_mark_eV": -0.4}, "Si 3p": {"electrons_per_atom": 3.2, "centre_eV": -3.12, "lower_mark_eV": -6.7, "upper_mark_eV": -1.0}}, "states_at_the_fermi_level_per_eV_per_atom": 0.44, "mean_states_per_eV_per_atom_in_ranges_from_the_fermi_level": {"−1.5 to 0 eV": 0.53, "−0.3 to 0 eV": 0.5, "0 to 0.3 eV": 0.48, "0 to 1.5 eV": 0.53}, "shares_at_the_fermi_level_percent": {"Ga 4p": 43, "Sr 4d": 40, "Si 3p": 8, "Ga 4s": 3, "the rest": 6}, "states_at_the_fermi_level_per_eV_per_atom_of_its_element": {"Sr 4d": 0.41, "Ga 4s": 0.034, "Ga 4p": 0.44, "Si 3p": 0.25}}, "ground_state": {"method": "r²SCAN", "program": "our DFT code", "energy_above_hull_meV_per_atom": 104, "magnetic_order": "none"}, "notes_on_the_results": {"notes": ["Within 1.5 eV of the Fermi level the density of states, per eV and atom and averaged over about 0.1 eV, is highest (0.68) at +1.15 eV. Within 1.5 eV of the Fermi level it is lowest (0.40) at −0.50 eV."]}, "run_times": {"this_property": ["Our DFT code, r²SCAN single point with density of states, 2 runs (14 atoms, 9×9×9 k-mesh, 16×16×16 k-mesh for the density of states): 3.8 to 4.9 min each on 16 vCPUs (AMD EPYC).", "Of these, the runs added for the analysis of the shells (methods run: r²SCAN) used 78 vCPU-minutes.", "Of these, the runs added for the analysis of the Fermi level (methods run: r²SCAN) used 60 vCPU-minutes.", "A calculation may also rest on runs that weren't added for it."]}}